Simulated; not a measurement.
{"formula": "Sm2O2Se", "space_group": "P-3m1", "property": "refractive index and optical absorption", "method": {"name": "r²SCAN by independent particles, moved to HSE06's gap, without excitons, local fields, phonons or spin–orbit coupling", "program": "our DFT code"}, "notes": ["The 4f electrons of Sm are held in the core, so every transition from or to them is missing, and the real crystal can absorb light below these onsets.", "The onsets share the error of HSE06's gap. In our tests on six semiconductors with 4f electrons in the core, HSE06's gap was narrower than the measured one, mostly an edge of absorption, by 0.35 eV on average and by up to 0.6.", "The remaining notes are on the crystal's structure and ground state.", "Sm is calculated as trivalent, with its 4f electrons held in the core, so their moment and levels are left out. Its PAW file is pslibrary's, regenerated with an added f projector that was set by agreement with VASP.", "The gap in r²SCAN is usually too narrow, but the 4f levels that are left out, above all Pr's and Tb's, can really lie inside a wide gap, and make the real one narrower still."], "caution": "The crystal's structure or ground state is in some doubt; see the notes after the results.", "values": {"refractive_index_at_long_wavelengths": 2.26, "electronic_permittivity": 5.09, "refractive_index_at_589_nm": 2.33, "refractive_index_at_589_nm_by_polarisation": {"across c": 2.32, "along c": 2.36}, "birefringence_at_long_wavelengths": 0.035, "birefringence_at_589_nm": 0.036, "abbe_number": 23, "onset_of_direct_absorption_at_1_per_μm_eV": 4.08, "onset_above_band_gap_eV": 0.96, "onset_of_direct_absorption_at_10_per_μm_eV": 4.67, "direct_absorption_at_589_nm_per_μm": 0, "efficiency_of_an_ideal_solar_cell_0.5_μm_thick_by_direct_absorption_percent": 0.1}, "structure": {"cell": {"a": 3.935, "c": 6.943}, "sites": [["Sm", "2d", "1/3", "2/3", 0.2895], ["O", "2d", "1/3", "2/3", 0.6254], ["Se", "1a", 0, 0, 0]], "relaxed_in": "r²SCAN", "starting_structure": "a measured one from the Crystallography Open Database"}, "ground_state": {"method": "r²SCAN", "program": "our DFT code", "energy_above_hull_meV_per_atom": 0, "magnetic_order_without_4f_moments": "none"}, "notes_on_the_results": {"notes": ["Every transition is moved up by 0.52 eV, which makes the least direct gap 3.52 eV, as in HSE06. The band gap in HSE06 is 3.11 eV, and without phonons nothing is absorbed between the two.", "The transition across r²SCAN's least direct gap, at Γ, is weak: its Kane energy 2|p|²/m is 0.05 eV, as a mean over polarisations (0.07 across c and 0.00 along c). That is summed over the 2 transitions within about 0.03 eV of the lowest. The first transition at that point whose mean Kane energy is 1 eV or more lies 0.70 eV higher.", "Direct absorption that is under 1 per μm, but can still matter in a thick piece, begins at the least direct gap of 3.52 eV.", "Some polarisation reaches 1 per μm at 4.05 eV, and at 4.21 eV all of them do, a spread of 0.15 eV. By axis, it is first reached at 4.05 eV across c and 4.21 eV along c.", "Up to 11 eV, the mean ε₂, smoothed, has a peak of 12 at 7.6 eV.", "Sunlight (AM1.5G) offers 1.3 mA/cm² above the band gap of 3.11 eV, of which a film 500 nm thick on a mirror, with no reflection at its front, absorbs 0.0 by direct transitions. With only the radiative loss of a perfect absorber with that gap, a film's efficiency would be 0.1%. With so indirect a gap a real film also absorbs with a phonon's help, as silicon does, and could be far more efficient.", "The remaining notes are on the crystal's structure and ground state.", "Learned potentials relaxed some other structures of this formula and put them higher, and DFT didn't calculate them, so one may still be lower."], "on_the_method": {"known_error": "We have no test with 4f electrons held in the core, and in our tests on 54 other crystals with direct gaps over 1.2 eV, it missed the refractive index measured below the gap by 3% on average."}}, "run_times": {"this_property": ["Our DFT code, HSE06 single point (5 atoms, 144 k-points): 13 s on 16 vCPUs (AMD EPYC).", "Our DFT code, r²SCAN single point with independent-particle optics, 2 runs (5 atoms, 196 k-points): 4 s (1 k-point for the optics, 20 empty bands) and 2.6 min (30 empty bands) on 4 vCPUs (AMD EPYC).", "Together these used 14 vCPU-minutes."]}}